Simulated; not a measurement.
{"formula": "VGe2", "space_group": "I4/mmm", "property": "plasma frequency and Fermi velocity", "method": {"name": "r²SCAN", "program": "The DFT code and BoltzTraP2 26.3.1", "known_error": "In our tests on 28 metals, its plasma frequencies missed the measured ones by 13% in the median and were mostly too high, most of all in the magnets Fe and FeSn, at 1.7 and 2.6 times the measured."}, "notes": ["BoltzTraP2 interpolated the bands from 387 irreducible k-points. The sums over the Fermi surface are at 300 K, without spin–orbit coupling. The plasma frequency is Drude's, unscreened. All electrons are taken to have one mean free path λ, which isn't calculated. Correlations that make electrons heavier are left out."], "caution": "The crystal's structure or ground state is in some doubt; see the notes after the results.", "structure": {"cell": {"a": 3.259, "c": 8.178}, "sites": [["V", "2a", 0, 0, 0], ["Ge", "4e", 0, 0, 0.3392]], "relaxed_in": "r²SCAN", "starting_structure": "a calculated one from the Alexandria database"}, "values": {"plasma_frequency_eV": 4.75, "rms_fermi_velocity_1e5_m_per_s": 5.62, "resistivity_times_mean_free_path_1e-16_ohm_m2": 12.8, "lowest_plasma_frequency_eV": 3.97, "highest_plasma_frequency_eV": 5.09, "resistivity_times_mean_free_path_along_best_axis_1e-16_ohm_m2": 11.6, "resistivity_times_mean_free_path_along_worst_axis_1e-16_ohm_m2": 16.2}, "ground_state": {"method": "r²SCAN", "program": "dft", "energy_above_hull_meV_per_atom": 144, "magnetic_order": "none"}, "notes_on_the_results": {"notes": ["The plasma frequency is 5.09 eV in the ab plane and 3.97 along c, with a root mean square of 4.75. On their own k-mesh, these sums have 0.40 states per eV and atom at the Fermi level.", "The resistivity times λ is 11.6 × 10⁻¹⁶ Ω m² in the ab plane and 16.2 along c, with a harmonic mean of 12.8.", "The remaining notes are on the crystal's structure and ground state.", "Another structure of this formula, one from the Materials Project in space group P6_222, lies 50 meV per atom below the crystal."]}, "run_times": {"this_property": ["r²SCAN single point with band energies, 3 runs (3 atoms, 972 k-points): from 5 s (bands at 320 k-points) to 8 s (bands at 153 k-points) on 4 vCPUs (AMD EPYC), summing to 20 s.", "BoltzTraP2, band interpolation and Boltzmann transport, 2 runs (3 atoms, 5 bands): 11 s (153 irreducible k-points) and 13 s (387 irreducible k-points) on 4 vCPUs (AMD EPYC).", "Together these used 2.9 vCPU-minutes."]}}